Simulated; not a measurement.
{"formula": "BaAg2Te2", "space_group": "Pnma", "property": "Bader charges", "method": {"name": "r²SCAN+rVV10, with Bader's analysis of the density", "program": "our DFT code", "known_error": "In our tests on over 100 crystals, our DFT code's and VASP's mean charges of an element differed by 0.01 e in the median, and by about 0.3 e at most, in perchlorates, where our DFT code's match a calculation with all the electrons."}, "notes": ["A Bader charge is not an oxidation state: in a salt it's usually smaller, and in an alloy it also counts how the atoms share the space.", "Our own script averages the atoms' charges, and gives any maximum of the density on a bond between two like atoms of a non-metal or metalloid to those atoms.", "The values leave out spin–orbit coupling.", "The remaining notes are on the crystal's structure and ground state.", "r²SCAN+rVV10 puts Cu's and Ag's filled d levels too high, so such a compound's gap is typically 0.6 to 1.1 eV too narrow, and can close.", "With spin–orbit coupling a gap in r²SCAN+rVV10 is usually too narrow, so it needn't be nearer the real one than the gap without."], "caution": "The crystal's structure or ground state is in some doubt; see the notes after the results.", "structure": {"cell": {"a": 10.908, "b": 4.602, "c": 11.824}, "sites": [["Ag", "4c", 0.0566, 0.25, 0.0816], ["Ag", "4c", 0.0574, 0.25, 0.5475], ["Ba", "4c", 0.2543, 0.25, 0.8066], ["Te", "4c", 0.3149, 0.25, 0.5196], ["Te", "4c", 0.4794, 0.25, 0.1886]], "relaxed_in": "r²SCAN+rVV10", "starting_structure": "a calculated one from the Materials Project"}, "values": {"mean_charges_e": {"Ag": 0.08, "Ba": 1.41, "Te": -0.78}, "mean_basin_volumes_Å3": {"Ag": 22.2, "Ba": 28.8, "Te": 37.6}}, "ground_state": {"method": "r²SCAN+rVV10", "program": "our DFT code", "energy_above_hull_meV_per_atom": 0, "magnetic_order": "none"}, "notes_on_the_results": {"notes": ["The remaining notes are on the crystal's structure and ground state.", "An estimate puts this formula's other structure higher. It rests on a stored DFT result in VASP's r²SCAN+rVV10, shifted by a fit to the scale of our DFT code's r²SCAN+rVV10. Only the shift depends on a structure that a learned potential relaxed.", "The ground state's band edges weren't searched for again with spin–orbit coupling, so its gap with that may be too wide."]}, "run_times": {"this_property": ["Our DFT code, r²SCAN+rVV10 single point with Bader charges (20 atoms, 72 k-points): 25 s on 16 vCPUs (AMD EPYC)."]}}